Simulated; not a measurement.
{"material": "amorphous SiO₂/largely crystalline HfO₂ with an oxide layer of 75% Ge and 25% B", "family": "dipole layers between amorphous silica and largely crystalline hafnia", "design": {"dopant": "Ge", "codopant": "B", "share": 25}, "added_cations_1e14_per_cm2": {"B": 1.81, "Ge": 5.44}, "method": "Learned potentials made this structure. NEP89 quenched the two films, and PET-MAD relaxed them, and then, with every mass set to 25 u, melted the middle of the stack at 5000 K, held it at 3200 K for 4.5 ps, cooled it to 1400 K in 9 ps and then to 100 K, and relaxed it. r²SCAN at 500 eV (PAW, Γ point, dipole correction) then relaxed it for up to 12 steps, towards 0.12 eV/Å. Atoms tagged 0 stayed where the potentials put them, and those tagged 2 moved as one body. The undoped stacks' and crystalline oxides' values were calculated beforehand in the DFT code, with the same PAW files. A threshold shift is the vacuum step of a blank, which is the same stack with a layer of HfO₂, less this stack's.", "check_against_measurements": "This method missed its check: for six elements, differences between mean shifts were 0.32 V off, where 0.25 was allowed and predicting no change gives 0.44. That supports a large change's direction, and not its size. The other quantities are unchecked. No measured shift was compared for B. No measured shift was compared for Ge.", "limits": "There is no silicon channel, gate metal or fixed charge, and the layer was put at the interface by hand. The potentials have no explicit long-range electrostatics. PET-MAD's energies favour large dipoles more than r²SCAN's do, so it probably exaggerates differences between layers. The slab's free faces can set its gap. The melt's height is fixed by an assumed volume for each oxide, which the added thickness mostly repeats.", "note": "This is one small glass. Its step scatters from glass to glass by 0.6 to 1.2 V, depending on the layer, so only the mean of many is a prediction. A state's shares are as the DFT code divides it among the atoms, and another division would give other shares.", "zero_of_the_shifts": "The blank only adds HfO₂ to HfO₂, which should shift nothing, yet its vacuum step lies 0.26 ± 0.05 V from that of the stack with no layer, for an unknown cause. So the zero of these shifts is unsure by about that much, and those from the blank were mostly more negative than the measured ones. This layer's mean shift is negative from the blank and positive from the stack with no layer, so the calculation doesn't show which way it moves a threshold.", "threshold_shift_of_all_cells_V": {"mean": -0.161, "standard_error": 0.087, "cells": 124, "mean_from_the_stack_with_no_layer": 0.099}, "r2SCAN": {"vacuum_step_hafnia_less_silica_eV": -0.981, "slab_gap_eV": 4.239, "highest_filled_state_shares": {"Si": 0.0, "O": 0.95, "Hf": 0.05, "B": 0.0, "Ge": 0.0}, "lowest_empty_state_shares": {"Si": 0.04, "O": 0.62, "Hf": 0.12, "B": 0.01, "Ge": 0.21}, "threshold_shift_V": -0.885, "largest_force_left_eV_per_angstrom": 0.118, "dopants": {"B": {"effective_coordination_number": 2.97, "oxygen_bond_angstrom": 1.362, "share_of_its_oxygens_on_Si": 0.67, "share_of_its_oxygens_on_Hf": 0.0}, "Ge": {"effective_coordination_number": 4.14, "oxygen_bond_angstrom": 1.772, "share_of_its_oxygens_on_Si": 0.27, "share_of_its_oxygens_on_Hf": 0.5}}, "Si_O_Si_bridges": 42, "oxygens_on_one_Si": 12, "O_O_bonds": 0}, "structure_from_the_learned_potentials": {"cell_angstrom": [10.5, 10.5, 29.0], "elements": "Si O O O O Si O Si O O O O O O O O Si O O O O Si Si O Si Si Si Si O O O O O O O O O Si O O O Si Si O O O Si O Si Si Si Si O O Si O O O O O O O Si Si O O Si Si O Si O O O O O O O Hf O O O O O O Hf Hf Hf Hf Hf Hf Hf O O Hf Hf Hf Hf Hf Hf Hf Hf Hf Hf O O O O O Hf O O O Hf O O Hf O O O O O O O O O O O O O Hf O O Hf O O O O O Hf O O O O O B O O O Ge O Ge O O O O O O O O B Ge O Ge O Ge O Ge", "tags": "00000110011001011111111110001000100000011011111001110100100101001111111022111212111212111222212111111221221221112122111222122212221122221112211211111111111111111111111", "positions_angstrom": [[9.438, 1.567, 7.298], [3.667, 6.087, 7.458], [10.252, 8.343, 5.678], [7.912, 2.169, 7.451], [0.241, 3.894, 8.579], [2.825, 9.249, 13.419], [10.109, 3.758, 14.953], [0.986, 3.529, 7.206], [6.335, 0.138, 7.213], [6.756, 5.457, 11.316], [7.063, 2.725, 11.352], [3.45, 8.221, 8.981], [4.907, 9.695, 5.321], [1.456, 2.128, 10.458], [9.073, 8.654, 8.177], [0.051, 2.793, 12.599], [1.508, 5.403, 11.869], [4.717, 4.985, 15.99], [0.851, 5.518, 10.429], [4.064, 9.86, 12.532], [1.396, 9.172, 12.631], [6.354, 6.876, 10.626], [3.631, 4.548, 14.875], [0.328, 5.406, 12.991], [10.112, 4.944, 9.585], [6.342, 1.71, 7.568], [2.511, 9.424, 8.391], [1.383, 8.343, 5.881], [9.292, 9.267, 13.024], [2.467, 2.821, 7.328], [5.47, 8.047, 7.261], [5.261, 2.635, 6.752], [2.143, 4.739, 15.535], [9.355, 0.16, 6.518], [1.267, 4.969, 6.532], [10.402, 2.577, 6.442], [9.43, 6.233, 8.918], [3.481, 10.419, 5.733], [10.253, 1.352, 8.692], [1.769, 10.247, 9.519], [5.415, 6.469, 9.372], [2.72, 5.62, 6.211], [9.956, 4.086, 13.405], [8.964, 4.206, 10.432], [5.934, 1.79, 9.158], [5.534, 7.948, 11.525], [1.528, 2.565, 11.997], [7.583, 8.795, 5.932], [6.082, 9.27, 6.397], [5.969, 1.67, 10.768], [5.645, 9.418, 12.242], [9.129, 7.72, 9.493], [2.229, 6.995, 5.447], [10.312, 0.232, 11.13], [9.071, 9.065, 6.589], [2.196, 9.582, 5.162], [7.821, 0.534, 15.002], [1.453, 8.596, 7.487], [3.56, 4.339, 5.545], [7.664, 7.691, 10.162], [3.37, 10.364, 7.373], [10.158, 8.205, 10.685], [4.518, 7.212, 8.27], [3.714, 2.834, 6.231], [9.291, 0.411, 19.178], [8.418, 4.305, 12.972], [10.429, 9.3, 11.888], [7.75, 4.18, 11.501], [6.782, 3.93, 17.923], [0.658, 0.853, 9.905], [2.532, 6.626, 12.039], [3.457, 1.497, 5.302], [0.283, 9.889, 21.811], [3.788, 2.115, 22.019], [1.868, 5.918, 19.71], [2.215, 1.802, 16.698], [1.779, 0.648, 19.886], [7.286, 0.643, 23.4], [3.91, 3.05, 14.413], [7.282, 9.888, 21.813], [1.99, 3.53, 20.271], [3.752, 3.61, 18.403], [1.856, 9.826, 17.59], [5.534, 7.049, 23.831], [7.651, 9.946, 19.676], [3.786, 0.641, 23.398], [0.285, 9.668, 19.588], [5.499, 2.378, 18.437], [3.429, 0.178, 16.634], [2.034, 8.48, 22.296], [9.035, 3.233, 22.315], [9.033, 4.607, 23.785], [2.036, 1.793, 23.835], [8.806, 7.122, 17.399], [5.535, 8.479, 22.295], [3.519, 9.822, 19.717], [0.515, 9.235, 16.167], [7.317, 4.75, 19.771], [0.133, 2.386, 16.26], [3.61, 5.096, 19.762], [2.198, 2.249, 18.759], [7.284, 5.899, 23.41], [3.784, 5.9, 23.409], [5.411, 6.225, 19.503], [9.034, 7.048, 23.831], [5.533, 9.854, 23.762], [7.282, 8.372, 18.271], [2.033, 4.607, 23.784], [5.536, 3.231, 22.316], [0.002, 0.548, 15.609], [0.262, 5.853, 17.553], [8.766, 5.999, 19.092], [0.284, 5.899, 23.408], [5.452, 8.843, 20.124], [3.783, 4.639, 21.83], [0.286, 0.643, 23.399], [9.137, 8.617, 20.282], [2.377, 1.507, 12.899], [3.9, 1.028, 18.598], [0.284, 4.641, 21.829], [5.534, 4.608, 23.784], [7.285, 4.641, 21.829], [2.06, 8.592, 20.169], [0.285, 2.118, 22.02], [9.038, 9.852, 23.763], [2.033, 7.049, 23.829], [4.55, 2.198, 11.399], [3.785, 7.363, 22.014], [0.284, 7.362, 22.012], [9.035, 8.478, 22.296], [8.781, 2.591, 16.921], [8.971, 3.684, 20.173], [2.037, 3.232, 22.315], [9.036, 1.791, 23.837], [7.284, 7.362, 22.013], [7.287, 2.117, 22.021], [1.329, 7.486, 15.615], [6.502, 0.994, 19.291], [0.204, 4.794, 19.489], [5.538, 1.792, 23.838], [2.036, 9.854, 23.764], [8.904, 8.511, 15.613], [10.201, 8.541, 17.866], [3.78, 9.888, 21.811], [3.319, 6.659, 13.159], [6.218, 0.112, 11.259], [4.335, 9.063, 17.923], [3.302, 6.288, 17.449], [6.415, 1.553, 15.12], [0.56, 3.273, 18.139], [1.698, 6.106, 16.586], [8.218, 5.597, 16.249], [5.433, 1.079, 13.752], [2.683, 9.978, 14.889], [6.83, 3.245, 15.119], [3.456, 7.806, 13.839], [5.616, 3.526, 20.193], [3.884, 5.518, 13.616], [2.303, 3.99, 12.024], [4.534, 6.07, 16.788], [4.075, 1.946, 13.057], [5.575, 6.892, 16.994], [8.124, 9.439, 14.319], [5.348, 1.284, 16.519], [5.561, 7.826, 18.534], [6.586, 9.073, 13.542], [7.806, 3.932, 16.42]]}, "structure_after_r2SCAN": {"cell_angstrom": [10.5, 10.5, 29.0], "elements": "Si O O O O Si O Si O O O O O O O O Si O O O O Si Si O Si Si Si Si O O O O O O O O O Si O O O Si Si O O O Si O Si Si Si Si O O Si O O O O O O O Si Si O O Si Si O Si O O O O O O O Hf O O O O O O Hf Hf Hf Hf Hf Hf Hf O O Hf Hf Hf Hf Hf Hf Hf Hf Hf Hf O O O O O Hf O O O Hf O O Hf O O O O O O O O O O O O O Hf O O Hf O O O O O Hf O O O O O B O O O Ge O Ge O O O O O O O O B Ge O Ge O Ge O Ge", "tags": "00000110011001011111111110001000100000011011111001110100100101001111111022111212111212111222212111111221221221112122111222122212221122221112211211111111111111111111111", "positions_angstrom": [[9.438, 1.567, 7.298], [3.667, 6.087, 7.458], [10.252, 8.343, 5.678], [7.912, 2.169, 7.451], [0.241, 3.894, 8.579], [2.814, 9.283, 13.442], [10.114, 3.798, 14.963], [0.986, 3.529, 7.206], [6.335, 0.138, 7.213], [6.766, 5.469, 11.32], [7.08, 2.736, 11.342], [3.45, 8.221, 8.981], [4.907, 9.695, 5.321], [1.445, 2.142, 10.471], [9.073, 8.654, 8.177], [0.055, 2.806, 12.616], [1.515, 5.417, 11.868], [4.695, 5.05, 16.011], [0.879, 5.518, 10.414], [4.058, 9.868, 12.538], [1.385, 9.194, 12.647], [6.347, 6.881, 10.63], [3.644, 4.621, 14.863], [0.32, 5.42, 12.971], [10.126, 4.952, 9.588], [6.342, 1.71, 7.568], [2.511, 9.424, 8.391], [1.383, 8.343, 5.881], [9.291, 9.325, 13.052], [2.467, 2.821, 7.328], [5.47, 8.047, 7.261], [5.261, 2.635, 6.752], [2.138, 4.822, 15.484], [9.355, 0.16, 6.518], [1.267, 4.969, 6.532], [10.402, 2.577, 6.442], [9.43, 6.233, 8.918], [3.481, 10.419, 5.733], [10.253, 1.352, 8.692], [1.778, 10.268, 9.511], [5.409, 6.472, 9.377], [2.72, 5.62, 6.211], [9.956, 4.105, 13.413], [8.99, 4.221, 10.458], [5.939, 1.787, 9.158], [5.535, 7.959, 11.528], [1.529, 2.58, 12.009], [7.583, 8.795, 5.932], [6.082, 9.27, 6.397], [5.976, 1.687, 10.771], [5.634, 9.429, 12.246], [9.123, 7.721, 9.498], [2.229, 6.995, 5.447], [10.311, 0.237, 11.127], [9.071, 9.065, 6.589], [2.196, 9.582, 5.162], [7.773, 0.548, 15.054], [1.453, 8.596, 7.487], [3.56, 4.339, 5.545], [7.652, 7.694, 10.148], [3.37, 10.364, 7.373], [10.127, 8.212, 10.709], [4.518, 7.212, 8.27], [3.714, 2.834, 6.231], [9.228, 0.471, 19.167], [8.413, 4.309, 12.986], [10.419, 9.317, 11.905], [7.761, 4.194, 11.51], [6.738, 3.987, 17.951], [0.66, 0.863, 9.91], [2.532, 6.642, 12.041], [3.457, 1.497, 5.302], [0.227, 10.005, 21.851], [3.731, 2.231, 22.059], [1.801, 5.996, 19.724], [2.17, 1.868, 16.726], [1.718, 0.726, 19.896], [7.23, 0.758, 23.44], [3.919, 3.121, 14.399], [7.226, 10.004, 21.853], [1.933, 3.619, 20.301], [3.708, 3.684, 18.447], [1.815, 9.902, 17.6], [5.478, 7.165, 23.871], [7.594, 10.018, 19.701], [3.729, 0.757, 23.438], [0.223, 9.747, 19.617], [5.441, 2.446, 18.489], [3.391, 0.254, 16.658], [1.978, 8.596, 22.335], [8.979, 3.349, 22.355], [8.977, 4.723, 23.824], [1.98, 1.908, 23.875], [8.769, 7.181, 17.407], [5.479, 8.595, 22.335], [3.467, 9.905, 19.749], [0.477, 9.29, 16.202], [7.26, 4.832, 19.806], [0.084, 2.431, 16.291], [3.542, 5.177, 19.796], [2.146, 2.336, 18.79], [7.228, 6.015, 23.45], [3.728, 6.016, 23.449], [5.352, 6.295, 19.527], [8.978, 7.164, 23.87], [5.477, 9.97, 23.802], [7.238, 8.436, 18.294], [1.976, 4.723, 23.824], [5.48, 3.347, 22.356], [-0.034, 0.599, 15.637], [0.231, 5.892, 17.542], [8.709, 6.063, 19.096], [0.228, 6.014, 23.448], [5.402, 8.907, 20.165], [3.726, 4.755, 21.87], [0.229, 0.758, 23.438], [9.082, 8.704, 20.316], [2.396, 1.53, 12.9], [3.84, 1.107, 18.625], [0.227, 4.756, 21.869], [5.478, 4.723, 23.824], [7.229, 4.757, 21.869], [2.008, 8.687, 20.206], [0.229, 2.233, 22.06], [8.981, 9.968, 23.803], [1.977, 7.164, 23.869], [4.569, 2.23, 11.408], [3.729, 7.479, 22.054], [0.227, 7.478, 22.052], [8.979, 8.594, 22.336], [8.731, 2.651, 16.933], [8.919, 3.785, 20.215], [1.98, 3.347, 22.355], [8.979, 1.907, 23.877], [7.228, 7.478, 22.052], [7.23, 2.233, 22.061], [1.279, 7.548, 15.621], [6.406, 1.049, 19.37], [0.148, 4.869, 19.496], [5.481, 1.908, 23.878], [1.98, 9.97, 23.804], [8.867, 8.543, 15.622], [10.161, 8.592, 17.891], [3.724, 10.004, 21.85], [3.327, 6.693, 13.155], [6.212, 0.132, 11.273], [4.289, 9.142, 17.961], [3.251, 6.344, 17.453], [6.386, 1.593, 15.16], [0.501, 3.332, 18.165], [1.665, 6.158, 16.57], [8.178, 5.646, 16.262], [5.399, 1.107, 13.796], [2.685, 10.026, 14.902], [6.794, 3.287, 15.131], [3.429, 7.833, 13.857], [5.575, 3.6, 20.23], [3.94, 5.565, 13.592], [2.303, 4.004, 12.038], [4.494, 6.131, 16.813], [4.085, 2.001, 13.068], [5.525, 6.963, 17.029], [8.103, 9.479, 14.334], [5.322, 1.343, 16.56], [5.512, 7.9, 18.566], [6.574, 9.096, 13.548], [7.748, 3.991, 16.441]]}, "run_times": ["melt and quench of 2 cells with the learned potential PET-MAD, 64 runs (167 atoms): 2,628 to 5,734 s each on 4 vCPUs (AMD EPYC, Intel Xeon).", "r²SCAN relaxation, 127 runs (167 atoms): 89 to 947 s each on 16 vCPUs (AMD EPYC, Intel Xeon).", "HSE06 single point, 4 runs (167 atoms): 550 to 1,149 s each on 16 vCPUs (AMD EPYC, Intel Xeon)."]}